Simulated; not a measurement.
{"formula": "C11H17NO9Zn", "space_group": "P1", "property": "relaxed structure and formation energy", "method": {"name": "r²SCAN+rVV10", "program": "dft", "known_error": "On molecular and organic crystals with hydrogen in our tests, none with a Hubbard U, it put 14 formation energies 0.1 eV per atom below their measured enthalpies, and made volumes 5% too small, on average. Its competing phases and elements may have used any of our builds. Put on one zero, their energies agreed within 0.13 meV per atom in nine of ten, but about one magnetic run in fifty ended in another state."}, "notes": ["The hull is built from a list of measured and predicted phases of these elements, in the same method. Most of those were relaxed by a learned potential and then loosely by DFT, which in a few left the potential's cell as it was.", "The formation energy leaves out zero-point energy, which matters with so much hydrogen, and in our tests those of compounds rich in N–H bonds lay 0.06 to 0.19 eV per atom below their measured enthalpies.", "An organic compound can lie far above the hull and still keep, since its bonds change only over high barriers.", "The groups are judged by their atoms' distances, and leave out bonds to metals.", "A label such as N1 counts that element's sites, in the structure's order.", "The formation energy is relative to N₂ molecules, H₂ molecules, hcp Zn, graphite and O₂ molecules.", "Our list of phases has no other structure of this formula, so none was compared.", "The gap in r²SCAN+rVV10 is typically 20 to 30% too narrow, by our tests."], "structure": {"cell": {"a": 8.612, "b": 9, "c": 9.802, "alpha": 85.94, "beta": 80.64, "gamma": 72.07}, "sites": [["N", "1a", -0.0016, 0.002, 0.0016], ["N", "1a", 0.1811, 0.2469, 0.1106], ["H", "1a", 0.0361, 0.5464, 0.0538], ["H", "1a", 0.0532, 0.9018, 0.2537], ["H", "1a", 0.1297, 0.4006, 0.2709], ["H", "1a", 0.1525, 0.2405, 0.0143], ["H", "1a", 0.1885, 0.6261, 0.7703], ["H", "1a", 0.1673, 0.9136, 0.7009], ["H", "1a", 0.2254, 0.1403, 0.5948], ["H", "1a", 0.2111, 0.734, 0.4205], ["H", "1a", 0.2577, 0.2456, 0.4698], ["H", "1a", 0.3059, 0.5334, 0.6407], ["H", "1a", 0.308, 0.896, 0.5748], ["H", "1a", 0.3489, 0.5982, 0.9262], ["H", "1a", 0.3625, 0.1748, 0.8725], ["H", "1a", 0.5003, 0.6843, 0.4993], ["H", "1a", 0.5005, 0.4248, 0.0998], ["H", "1a", 0.5065, 0.8536, 0.208], ["H", "1a", 0.5187, 0.0638, 0.3258], ["H", "1a", 0.5614, 0.9944, 0.7094], ["H", "1a", 0.5614, 0.3481, 0.592], ["H", "1a", 0.5986, 0.7677, 0.5735], ["H", "1a", 0.603, 0.9204, 0.4124], ["H", "1a", 0.6407, 0.2532, 0.9273], ["H", "1a", 0.677, 0.1173, 0.0681], ["H", "1a", 0.7212, 0.2547, 0.6576], ["H", "1a", 0.7109, 0.6713, 0.0398], ["H", "1a", 0.7542, 0.2782, 0.0559], ["H", "1a", 0.8614, 0.019, 0.8428], ["H", "1a", 0.8672, 0.8997, 0.5626], ["H", "1a", 0.8784, 0.58, 0.1993], ["H", "1a", 0.883, 0.4523, 0.0668], ["H", "1a", 0.9195, 0.6233, 0.5392], ["H", "1a", 0.951, 0.4618, 0.4672], ["H", "1a", 1.0084, 0.9818, 0.5355], ["H", "1a", 0.9876, 0.046, 0.0971], ["Zn", "1a", 0.064, 0.4217, 0.6876], ["Zn", "1a", 0.73, 0.1603, 0.424], ["C", "1a", 0.0632, 0.357, 0.2052], ["C", "1a", 0.1012, 0.8607, 0.9677], ["C", "1a", 0.1532, 0.8002, 0.2163], ["C", "1a", 0.1918, 0.7634, 0.076], ["C", "1a", 0.2425, 0.7047, 0.3123], ["C", "1a", 0.3066, 0.137, 0.1564], ["C", "1a", 0.3183, 0.6277, 0.0345], ["C", "1a", 0.3687, 0.5692, 0.2705], ["C", "1a", 0.4041, 0.531, 0.131], ["C", "1a", 0.4204, 0.026, 0.0526], ["C", "1a", 0.4347, 0.0636, 0.9112], ["C", "1a", 0.4666, 0.4626, 0.3717], ["C", "1a", 0.5202, 0.8838, 0.0988], ["C", "1a", 0.5484, 0.9612, 0.8179], ["C", "1a", 0.6339, 0.7819, 0.0053], ["C", "1a", 0.6501, 0.8201, 0.8644], ["C", "1a", 0.7292, 0.193, 0.9958], ["C", "1a", 0.7779, 0.7133, 0.7639], ["C", "1a", 0.8883, 0.0968, 0.9101], ["C", "1a", 0.9465, 0.2819, 0.2974], ["C", "1a", 0.9574, 0.2122, 0.8184], ["C", "1a", 0.9583, 0.4926, 0.1263], ["O", "1a", 0.0729, 0.2554, 0.8511], ["O", "1a", 0.1198, 0.8101, 0.8483], ["O", "1a", 0.1943, 0.9589, 0.6092], ["O", "1a", 0.2325, 0.5239, 0.7262], ["O", "1a", 0.2461, 0.2414, 0.57], ["O", "1a", 0.3278, 0.1296, 0.28], ["O", "1a", 0.4553, 0.5111, 0.493], ["O", "1a", 0.5112, 0.787, 0.5157], ["O", "1a", 0.5562, 0.3309, 0.3292], ["O", "1a", 0.6244, 0.0105, 0.3603], ["O", "1a", 0.6281, 0.2427, 0.6169], ["O", "1a", 0.7814, 0.7559, 0.6363], ["O", "1a", 0.8732, 0.5906, 0.8078], ["O", "1a", 0.8748, 0.3427, 0.411], ["O", "1a", 0.8907, 0.2707, 0.7143], ["O", "1a", 0.9077, 0.9768, 0.5041], ["O", "1a", 0.9146, 0.1665, 0.2549], ["O", "1a", 1.0076, 0.5273, 0.506]], "relaxed_in": "r²SCAN+rVV10", "before_relaxation": {"source": "a measured one from the Crystallography Open Database", "space_group": "P1", "cell": {"a": 8.857, "b": 9.076, "c": 9.96, "alpha": 85.76, "beta": 81.08, "gamma": 71.34}, "sites": [["N", "1a", 0, 0, 0], ["N", "1a", 0.1788, 0.2382, 0.1157], ["H", "1a", 0.0378, 0.5313, 0.0697], ["H", "1a", 0.0642, 0.8836, 0.2408], ["H", "1a", 0.1215, 0.3806, 0.2687], ["H", "1a", 0.1641, 0.2402, 0.0301], ["H", "1a", 0.1795, 0.6106, 0.7577], ["H", "1a", 0.1855, 0.9166, 0.6827], ["H", "1a", 0.2105, 0.1636, 0.5887], ["H", "1a", 0.2142, 0.7265, 0.4017], ["H", "1a", 0.2375, 0.2586, 0.4947], ["H", "1a", 0.2615, 0.5386, 0.6447], ["H", "1a", 0.2845, 0.9186, 0.5667], ["H", "1a", 0.3469, 0.6033, 0.9418], ["H", "1a", 0.3595, 0.1583, 0.8853], ["H", "1a", 0.4875, 0.7076, 0.4997], ["H", "1a", 0.4934, 0.4456, 0.1033], ["H", "1a", 0.5161, 0.8553, 0.1924], ["H", "1a", 0.5405, 0.0736, 0.3427], ["H", "1a", 0.5534, 0.9897, 0.7294], ["H", "1a", 0.5805, 0.3366, 0.5937], ["H", "1a", 0.5915, 0.7576, 0.5577], ["H", "1a", 0.6275, 0.9316, 0.3987], ["H", "1a", 0.6571, 0.2452, 0.9322], ["H", "1a", 0.6875, 0.1138, 0.0501], ["H", "1a", 0.7065, 0.2596, 0.6477], ["H", "1a", 0.7055, 0.6896, 0.0384], ["H", "1a", 0.7543, 0.2579, 0.0512], ["H", "1a", 0.8673, 0.0247, 0.8477], ["H", "1a", 0.8915, 0.9026, 0.5497], ["H", "1a", 0.896, 0.5657, 0.1954], ["H", "1a", 0.8983, 0.453, 0.0783], ["H", "1a", 0.9375, 0.6086, 0.5467], ["H", "1a", 0.9395, 0.4826, 0.4817], ["H", "1a", 0.9915, 0.9776, 0.5227], ["H", "1a", 0.9978, 0.0364, 0.08], ["Zn", "1a", 0.0519, 0.4249, 0.6949], ["Zn", "1a", 0.7323, 0.167, 0.4228], ["C", "1a", 0.0634, 0.3482, 0.2093], ["C", "1a", 0.1033, 0.8605, 0.9669], ["C", "1a", 0.1528, 0.7952, 0.2121], ["C", "1a", 0.1932, 0.7619, 0.0747], ["C", "1a", 0.2408, 0.7005, 0.3085], ["C", "1a", 0.3086, 0.133, 0.1594], ["C", "1a", 0.3195, 0.6295, 0.0349], ["C", "1a", 0.367, 0.5683, 0.2681], ["C", "1a", 0.4059, 0.5349, 0.1317], ["C", "1a", 0.4209, 0.025, 0.0539], ["C", "1a", 0.4305, 0.0639, 0.9166], ["C", "1a", 0.4629, 0.4635, 0.3702], ["C", "1a", 0.5241, 0.8833, 0.0984], ["C", "1a", 0.5459, 0.9628, 0.8237], ["C", "1a", 0.6362, 0.785, 0.0071], ["C", "1a", 0.6492, 0.824, 0.8684], ["C", "1a", 0.7333, 0.186, 0.9932], ["C", "1a", 0.7756, 0.7193, 0.7681], ["C", "1a", 0.8905, 0.0946, 0.9092], ["C", "1a", 0.9478, 0.275, 0.2963], ["C", "1a", 0.9551, 0.2136, 0.8228], ["C", "1a", 0.9652, 0.4869, 0.1313], ["O", "1a", 0.0664, 0.2557, 0.8557], ["O", "1a", 0.1234, 0.811, 0.8495], ["O", "1a", 0.1941, 0.9552, 0.6056], ["O", "1a", 0.2206, 0.5244, 0.7232], ["O", "1a", 0.2344, 0.245, 0.5781], ["O", "1a", 0.3326, 0.1269, 0.2792], ["O", "1a", 0.445, 0.5101, 0.4916], ["O", "1a", 0.5131, 0.7833, 0.5151], ["O", "1a", 0.5605, 0.336, 0.3276], ["O", "1a", 0.6221, 0.0195, 0.3703], ["O", "1a", 0.6324, 0.2458, 0.6138], ["O", "1a", 0.777, 0.7624, 0.6424], ["O", "1a", 0.8696, 0.5975, 0.8113], ["O", "1a", 0.8778, 0.3356, 0.4091], ["O", "1a", 0.8865, 0.275, 0.7202], ["O", "1a", 0.9025, 0.98, 0.5067], ["O", "1a", 0.9142, 0.1633, 0.2532], ["O", "1a", 0.9938, 0.5264, 0.514]]}}, "values": {"formation_energy_eV_per_atom": -0.654, "energy_above_hull_meV_per_atom": 110, "cohesive_energy_eV_per_atom": 4.67, "band_gap_eV": 3.41, "gap_is_direct": false, "least_direct_gap_eV": 3.44, "density_g_per_cm3": 1.74, "volume_Å3_per_atom": 9.14, "magnetic_order": "none", "covalent_groups_of_non_metals_per_formula_unit": {"C11H9NO5": 1, "H2O": 4}, "dimensions_of_bonding": 1, "is_polar": true, "nearest_neighbours_Å": {"H–O": 0.97, "N–H": 1.02, "H–C": 1.08, "C–O": 1.25, "C–C": 1.38, "Zn–O": 2.02}, "neighbours": {"N1 and N2": "1 H at 1.02 Å and 2 C at 1.34 to 1.45 Å (C–N–C 120 to 122°)", "H1, H2, H3, H8, H12, H13, H15, H16, H18, H22, H23, H25, H26, H27, H29 and H30": "1 C at 1.08 to 1.09 Å", "H4 and H34": "1 N at 1.02 Å, facing 1 O at 1.82 to 1.86 Å (N–H···O 164 to 171°)", "H5, H10, H19, H20, H21 and H33": "1 O at 0.98 Å, facing 1 O at 1.75 to 1.81 Å (O–H···O 161 to 177°)", "H6, H7, H11, H14, H17, H24, H28, H31 and H32": "1 O at 0.98 to 1.00 Å, facing 1 O at 1.59 to 1.75 Å (O–H···O 164 to 179°)", "H9": "1 O at 0.97 Å, facing 1 O at 2.11 Å (O–H···O 150°)", "Zn1 and Zn2": "6 O at 2.02 to 2.33 Å", "C1 and C19": "1 H at 1.09 Å, 1 N at 1.44 to 1.45 Å and 2 C at 1.52 to 1.53 Å", "C2 and C6": "1 O at 1.25 Å, 1 N at 1.34 Å and 1 C at 1.49 Å", "C3, C5, C7, C9, C11, C13, C14 and C15": "1 H at 1.08 Å and 2 C at 1.38 to 1.40 Å (C–C–C 120 to 121°)", "C4, C8, C10 and C16": "3 C at 1.39 to 1.50 Å", "C12, C18, C20 and C21": "2 O at 1.25 to 1.28 Å (121 to 124° apart) and 1 C at 1.50 to 1.52 Å", "C17 and C22": "3 H at 1.09 Å and 1 C at 1.52 to 1.53 Å", "O1, O9, O13, O15 and O17": "1 C at 1.25 to 1.27 Å and 1 Zn at 2.07 to 2.28 Å (C–O–Zn 86 to 130°)", "O2, O6, O7 and O12": "1 C at 1.25 to 1.28 Å", "O3 and O8": "2 H at 0.98 to 0.99 Å (105 to 106° apart)", "O4, O5, O10, O11, O16 and O18": "2 H at 0.97 to 1.00 Å (103 to 109° apart) and 1 Zn at 2.02 to 2.13 Å", "O14": "1 C at 1.26 Å and 1 Zn at 2.33 Å (C–O–Zn 85°)"}, "shortest_distances_of_other_pairs_Å": {"Zn–C": 2.53}, "lowest_mixture_of_other_formulas": [{"formula": "H2O", "space_group": "R-3", "share_of_atoms": 0.462, "formation_energy_eV_per_atom": -1.067, "structure_is_from": "the Materials Project"}, {"formula": "C", "share_of_atoms": 0.269}, {"formula": "(NH4)2CO3·H2O", "space_group": "Pnma", "share_of_atoms": 0.218, "formation_energy_eV_per_atom": -0.855, "structure_is_from": "OQMD"}, {"formula": "ZnO", "space_group": "P6_3mc", "share_of_atoms": 0.051, "formation_energy_eV_per_atom": -1.665, "structure_is_from": "the Materials Project"}], "energy_above_that_mixture_meV_per_atom": 110}, "measured": ["Measured at 173 K: a = 8.857 Å, b = 9.076 Å, c = 9.960 Å, α = 85.76°, β = 81.08° and γ = 71.34° (Lee et al., Crystal Growth & Design, 2008; COD 4503169). The relaxed volume is 4.8% smaller. In the measured cell, the relaxed fractional coordinates put every atom but H within 0.13 Å of its measured place, and every H within 0.37 Å. A measured place of H is often rough, above all where it was found with X-rays, which hardly see H and put it too near the atom that it is bonded to."], "notes_on_the_results": {"notes": ["DFT reaches this structure both by itself and after a learned potential has taken the relaxation's first steps. No distortion of lower symmetry was looked for, except any that an order of spins or orbitals brings, so the crystal may be unstable against one.", "The strongest bonds, judged by their lengths, form chains and separate H₂O groups, and the shortest contact between those is H–O at 1.59 Å. That joins two of one kind of part, and not parts of different kinds. Between atoms other than H it is O–O at 2.58 Å.", "No moments survive from a start with parallel spins.", "The band gap is indirect, from the zone-boundary point k = (0.5, 0.5, 0) to Γ. The least direct gap lies at the zone-boundary point k = (0.5, 0.5, 0). Here k is in the reciprocal axes of the conventional cell."]}, "run_times": {"relaxation_and_ground_state": ["The learned potential PET-MAD, first guess at the structure, which DFT may not use (78 atoms): 81 s on 4 vCPUs (AMD EPYC).", "r²SCAN+rVV10 single point, 2 runs (78 atoms, 18 k-points, spin-polarised): 40 to 41 s each on 16 vCPUs (AMD EPYC).", "r²SCAN+rVV10 relaxation, 3 runs (78 atoms): from 32 s (12 k-points, 9 steps) to 66 s (18 k-points, 11 steps) on 16 vCPUs (AMD EPYC), summing to 2.7 min.", "r²SCAN+rVV10 single point with band energies, 3 runs (78 atoms, 18 k-points): from 37 s (bands at 30 k-points) to 67 s (bands at 68 k-points) on 16 vCPUs (AMD EPYC), summing to 2.4 min.", "Together these used 1.8 vCPU-hours."]}}